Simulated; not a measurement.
{"formula": "K3TlNp2S6", "space_group": "C2/m", "property": "relaxed structure and formation energy", "method": {"name": "r²SCAN+rVV10", "program": "dft", "known_error": "On compounds of Pa to Cm in our tests, with or without rVV10, it missed over 50 measured formation enthalpies by 0.07 to 0.08 eV per atom and 147 volumes by 2.2% on average."}, "notes": ["A learned potential took the relaxation's first steps, and DFT finished it. No distortion of lower symmetry was looked for, except any that an order of spins or orbitals brings, so the crystal may be unstable against one.", "The values with spin–orbit coupling rest on a further run, with no atom moved and the spins started along c. All the others leave it out. With Pa to Cm we haven't tested the coupling's effect on the formation energy against measurement, and it can differ much between functionals and between programs.", "The hull is built from a list of measured and predicted phases of these elements, in the same method. Most of those were relaxed by a learned potential and then loosely by DFT, which in a few left the potential's cell as it was.", "In our tests the cohesive energies of Th to Cm missed by up to 1 eV per atom.", "Without spin–orbit coupling, which lowers free atoms of Tl, Pb, Bi and Po, the cohesive energy is too high.", "A label such as K1 counts that element's sites, in the structure's order.", "The formation energy is relative to bcc K, hcp Tl, α-Np and orthorhombic S₈.", "Our list of phases has no other structure of this formula, so none was compared.", "A partly filled 5f shell has several states in r²SCAN, and a calculation can end in one that is up to 0.1 eV per atom above the lowest, with another gap and another ranking of the magnetic orders.", "The moments on neptunium are the spins alone, without the orbital moment, which opposes the spin and is usually as large or larger. The real moments on neptunium, and their order, may be quite different, or they may vanish.", "Neptunium has no stable isotope, so this crystal is radioactive.", "r²SCAN+rVV10 can choose the wrong magnetic order, or give one to a crystal that really has none."], "values": {"formation_energy_eV_per_atom": -1.586, "energy_above_hull_meV_per_atom": 33, "cohesive_energy_eV_per_atom": 4.37, "band_gap_eV": 0.7, "gap_is_direct": false, "least_direct_gap_eV": 0.72, "density_g_per_cm3": 5.0, "volume_Å3_per_atom": 27.36, "magnetic_order": "antiferromagnetic", "kind_of_order_is_decided_in_this_method": true, "net_moment_μB_per_formula_unit": 0.0, "formation_energy_with_spin_orbit_eV_per_atom": -1.569, "band_gap_with_spin_orbit_eV": 0.65, "dimensions_of_bonding": 3, "is_polar": false, "nearest_neighbours_Å": {"Np–S": 2.54, "K–S": 3.04, "Tl–S": 3.09}, "neighbours": {"K1": "6 S (4 at 3.04 and 2 at 3.21 Å) [KS₆ octahedron, angles 77 to 103°]", "K2": "6 S at 3.16 to 3.38 Å [KS₆ octahedron, angles 74 to 101°]", "Tl": "6 S (4 at 3.09 and 2 at 3.21 Å) [TlS₆ octahedron, angles 75 to 105°]", "Np": "6 S at 2.54 to 2.81 Å [NpS₆ octahedron, uneven bonds, angles 83 to 98°]", "S1": "2 Np at 2.73 Å (98° apart), 3 K (1 at 3.16 and 2 at 3.28 Å) and 1 Tl at 3.21 Å", "S2": "3 Np (1 at 2.78 and 2 at 2.81 Å) and 3 K (1 at 3.21 and 2 at 3.38 Å)", "S3": "1 Np at 2.54 Å, 3 K (2 at 3.04 and 1 at 3.24 Å) and 2 Tl at 3.09 Å"}, "shortest_distances_of_other_pairs_Å": {"K–Tl": 3.99}, "lowest_mixture_of_other_formulas": [{"formula": "K2NpS3", "space_group": "C2/m", "share_of_atoms": 0.75, "formation_energy_eV_per_atom": -1.769, "structure_is_from": "Alexandria"}, {"formula": "Tl2NpS3", "space_group": "Fddd", "share_of_atoms": 0.25, "formation_energy_eV_per_atom": -1.172, "structure_is_from": "Alexandria"}], "energy_above_that_mixture_meV_per_atom": 33}, "structure": {"cell": {"a": 18.527, "b": 4.124, "c": 8.832, "beta": 103.34}, "sites": [["K", "2a", 0, 0, 0], ["K", "4i", 0.3488, 0, 0.6591], ["Tl", "2c", 0, 0, 0.5], ["Np", "4i", 0.3306, 0, 0.1648], ["S", "4i", 0.176, 0, 0.6366], ["S", "4i", 0.1776, 0, 0.0552], ["S", "4i", 0.4717, 0, 0.2323]], "relaxed_in": "r²SCAN+rVV10", "before_relaxation": {"source": "a calculated one from the Alexandria database", "space_group": "C2/m", "cell": {"a": 18.749, "b": 4.12, "c": 8.944, "beta": 104.07}, "sites": [["K", "2a", 0, 0, 0], ["K", "4i", 0.3469, 0, 0.6577], ["Tl", "2c", 0, 0, 0.5], ["Np", "4i", 0.3291, 0, 0.1613], ["S", "4i", 0.176, 0, 0.6429], ["S", "4i", 0.1788, 0, 0.0513], ["S", "4i", 0.4697, 0, 0.2319]]}}, "notes_on_the_results": {"notes": ["Through its 6 S, Tl shares edges with 2 Tl and 4 Np. Through its 6 S, Np shares edges with 2 Tl and 4 Np. That count leaves out K.", "Its gap is called direct or indirect in the zone of the magnetic cell, which is twice as large as the crystal's primitive cell and folds its bands. r²SCAN puts the filled 5f levels of neptunium too high and the empty ones too low, so the real gap may be much wider than r²SCAN's.", "Spin–orbit coupling changes the gap by at most a third, and on average narrows the direct gaps by under a third of the least one, so the bands are taken not to be inverted by it."]}, "run_times": {"relaxation_and_ground_state": ["The learned potential PET-OMat, first guess at the structure, which DFT may not use (12 atoms): 10 s on 4 vCPUs (AMD EPYC).", "r²SCAN+rVV10 single point, 3 runs (12 atoms, 36 k-points, spin-polarised): from 1.7 min to 2.7 min (both of those: light settings) on 4 vCPUs (Intel Xeon), summing to 7.2 min.", "r²SCAN+rVV10 single point, 10 runs (spin-polarised): from 32 s to 3.9 min (both of those: 24 atoms, 18 k-points, light settings) on 16 vCPUs, summing to 16 min.", "r²SCAN+rVV10 relaxation, 2 runs (12 atoms, spin-polarised): 1.7 min (135 k-points, 2 steps) and 4.5 min (80 k-points, 8 steps) on 16 vCPUs (Intel Xeon).", "r²SCAN+rVV10 relaxation, 2 runs (24 atoms, spin-polarised): 12 min (72 k-points, 2 steps) and 16 min (36 k-points, 8 steps) on 32 vCPUs (Intel Xeon).", "r²SCAN+rVV10 relaxation, with its SCF unconverged, 2 runs (24 atoms, spin-polarised): 3.6 min (72 k-points) and 4.3 min (36 k-points) on 16 vCPUs.", "r²SCAN+rVV10 single point with band energies, 4 runs (24 atoms, spin-polarised): from 4.3 min (18 k-points, bands at 14 k-points) to 23 min (72 k-points, bands at 15 k-points) on 16 vCPUs (Intel Xeon), summing to 56 min.", "r²SCAN+rVV10+SOC single point with band energies, 2 runs (24 atoms, 18 k-points): 24 min (bands at 14 k-points) and 2.0 h (with a search for the band edges over many further k-points) on 16 vCPUs (Intel Xeon).", "Together these used 76 vCPU-hours."]}}